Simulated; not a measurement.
{"formula": "K4Ac3BiO8", "space_group": "R-3m", "property": "band gap", "method": {"name": "HSE06, without phonons or spin–orbit coupling, but for the values that name the coupling", "program": "dft", "known_error": "In our tests on 56 compounds of Tl, Pb or Bi, HSE06 without spin–orbit coupling missed the measured gap by 0.5 eV on average, and was usually too wide."}, "notes": ["Whether the gap is direct is left open, since the calculated cell is nearly 4 copies of a smaller one, whose bands it folds together.", "The change that spin–orbit coupling makes to the gap is from HSE06 made self-consistent with it.", "In our tests on 16 gaps under 4 eV, HSE06 with the coupling was 0.2 eV narrower than measured on average, and it can be 1 eV narrower in an ionic crystal."], "structure": {"cell": {"a": 7.564, "c": 18.799}, "sites": [["K", "3a", 0, 0, 0], ["K", "9e", 0.5, 0, 0], ["Bi", "3b", 0, 0, 0.5], ["Ac", "9d", 0.5, 0, 0.5], ["O", "6c", 0, 0, 0.2328], ["O", "18h", 0.1631, 0.8369, 0.5667]], "relaxed_in": "r²SCAN", "starting_structure": "a calculated one from the Alexandria database"}, "values": {"band_gap_eV": 4.43, "gap_type": null, "least_direct_gap_eV": null, "band_gap_with_spin_orbit_eV": 3.78}, "ground_state": {"method": "r²SCAN", "program": "dft", "energy_above_hull_meV_per_atom": 53, "band_gap_eV": 3.79, "band_gap_with_spin_orbit_eV": 3.16, "magnetic_order": "none"}, "run_times": {"this_property": ["HSE06 single point with band energies, 2 runs (16 atoms, 16 k-points): 21 s (bands at 3 k-points) and 40 s (bands at 4 k-points) on 16 vCPUs (Intel Xeon).", "HSE06+SOC single point with band energies (16 atoms, 16 k-points, bands at 3 k-points): 11 min on 32 vCPUs (Intel Xeon).", "Together these used 6.3 vCPU-hours."]}}